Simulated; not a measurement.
{"formula": "Ba2Pt3AuGe4", "space_group": "P-4m2", "property": "electric field gradients and quadrupole couplings", "method": {"name": "r²SCAN", "program": "dft", "known_error": "These runs use's own PAW data, which differ from the ground state's."}, "notes": ["The gradients are for atoms at rest. Vzz is the tensor's principal value of largest size. A coupling is the size of eQVzz/h, for the isotope's tabulated quadrupole moment Q (Stone, IAEA, INDC(NDS)-0833, 2021). A site's number counts its element's sites in the structure's order.", "Spin–orbit coupling is left out, which can move the gradients at and beside Pt and Au. In our tests it moved some heavy elements' by next to nothing, and Bi's in Bi₂Se₃ by over half."], "values": {"sites": {"Ba": {"Vzz_1e21_V_per_m2": 1.28, "asymmetry": 0.59, "isotope": "137Ba", "quadrupole_coupling_size_MHz": 7.31, "highest_NQR_line_MHz": 3.86}, "Pt1": {"Vzz_1e21_V_per_m2": 11.6, "asymmetry": 0.0}, "Pt2": {"Vzz_1e21_V_per_m2": -0.9, "asymmetry": 0.12}, "Au": {"Vzz_1e21_V_per_m2": 9.89, "asymmetry": 0.0, "Vzz_axis": "along c", "isotope": "197Au", "quadrupole_coupling_size_MHz": 131, "highest_NQR_line_MHz": 65.4}, "Ge1": {"Vzz_1e21_V_per_m2": -7.55, "asymmetry": 0.0, "isotope": "73Ge", "quadrupole_coupling_size_MHz": 35.8, "highest_NQR_line_MHz": 5.96}, "Ge2": {"Vzz_1e21_V_per_m2": -7.61, "asymmetry": 0.0, "isotope": "73Ge", "quadrupole_coupling_size_MHz": 36.1, "highest_NQR_line_MHz": 6.01}, "Ge3": {"Vzz_1e21_V_per_m2": -0.54, "asymmetry": 0.49, "isotope": "73Ge", "quadrupole_coupling_size_MHz": 2.56, "highest_NQR_line_MHz": 0.419}}}, "structure": {"cell": {"a": 4.57, "c": 10.179}, "sites": [["Ba", "2g", 0, 0.5, 0.2544], ["Pt", "1a", 0, 0, 0], ["Pt", "2g", 0, 0.5, 0.616], ["Au", "1b", 0.5, 0.5, 0], ["Ge", "1c", 0.5, 0.5, 0.5], ["Ge", "1d", 0, 0, 0.5], ["Ge", "2g", 0, 0.5, 0.8727]], "relaxed_in": "r²SCAN", "starting_structure": "a calculated one from the Alexandria database"}, "ground_state": {"method": "r²SCAN", "program": "dft", "energy_above_hull_meV_per_atom": 42, "magnetic_order": "none"}, "notes_on_the_results": {"notes": ["By Löwdin's projections in the DFT code, Au's d orbitals hold 9.58 electrons, and dxy + dx²−y² − (dxz + dyz)/2 − dz² is −0.01, with z along the axis of Vzz. These counts move charge from anions to cations, so they compare only between sites with like neighbours, and to about 0.03 electron. A positive imbalance makes Vzz more positive, but uneven p orbitals, which aren't counted, often outweigh it.", "The gradient at Pt1 and Pt2 is what is left of large parts that cancel.", "The gradient at Au is less sure than the known error says. Those of linear gold(I) were 11 to 38% too small, and those of square-planar gold(III) up to 1.9 mm/s off, most of all where the measured one is near zero.", "At Ba, Pt1, Pt2, Ge1, Ge2 and Ge3, a coarser mesh of k-points may change the gradient by up to a quarter, or by 0.04 × 10²¹ V/m² where it is small.", "We haven't compared a gradient at Pt1 and Pt2 with measurement, so the known error doesn't cover it."]}, "run_times": {"this_property": ["r²SCAN single point with electric field gradients (10 atoms, 1,960 k-points): 2.0 min on 4 vCPUs (Intel Xeon).", "r²SCAN single point with electric field gradients on a coarser k-mesh as a check (10 atoms, 968 k-points): 37 s on 4 vCPUs (Intel Xeon).", "r²SCAN single point (10 atoms, 432 k-points): 48 s on 4 vCPUs (AMD EPYC).", "Together these used 14 vCPU-minutes."]}}